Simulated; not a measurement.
{"formula": "Ca4Al3CrSiBO14", "space_group": "P1", "property": "piezoelectric response", "method": {"name": "r²SCAN+U (U = 1 eV on Cr), from the Berry phases and stresses of strained cells, the Born charges and the vibrations at Γ, at 0 K, with those charges from Berry phases, and with the electronic permittivity in HSE06, in its magnetic order", "program": "dft", "known_error": "In our tests of r²SCAN on three crystals like wurtzite, d₃₃ was 2 to 20% from the measured one, and a soft crystal's coefficients, or those whose electrons' and atoms' parts largely cancel, can be much further off; none of those tests was on a magnet."}, "notes": ["Perturbation theory here doesn't take r²SCAN with spin, so the electronic permittivity, on which k² and g rest in part, is HSE06's. In our tests HSE06's electronic permittivity was 5% below the measured one in MnO, and 7 to 25% below PBEsol+U's in four oxides.", "The coefficients are the independent ones of one domain, in Voigt's notation, with x along a and y in the plane of a and b. e is for a held strain, and d for a free crystal. Both change sign in the inverted crystal.", "The remaining notes are on the crystal's structure and ground state.", "In our tests on oxides, the gap in r²SCAN with a U missed measured ones by 0.5 eV on average, and was about as often too wide as too narrow.", "r²SCAN+U can choose the wrong magnetic order, or give one to a crystal that really has none."], "caution": "The crystal's structure or ground state is in some doubt; see the notes after the results.", "structure": {"cell": {"a": 4.993, "b": 7.606, "c": 7.633, "alpha": 89.37, "beta": 88.82, "gamma": 90.07}, "sites": [["Ca", "1a", 0, 0, 0], ["Ca", "1a", -0.001, 0.823, 0.5316], ["Ca", "1a", 0.0293, 0.5119, 0.8642], ["Ca", "1a", 0.9873, 0.3229, 0.3255], ["Al", "1a", 0.4678, 0.2997, 0.0371], ["Al", "1a", 0.5032, 0.1399, 0.683], ["Al", "1a", 0.509, 0.6645, 0.1741], ["Cr", "1a", 0.5453, 0.5169, 0.5474], ["Si", "1a", 0.4488, 0.0108, 0.3258], ["B", "1a", 0.5637, 0.8014, 0.8301], ["O", "1a", 0.2056, 0.5199, 0.5446], ["O", "1a", 0.2804, 0.8043, 0.8314], ["O", "1a", 0.3072, 0.492, 0.1086], ["O", "1a", 0.3021, 0.0642, 0.512], ["O", "1a", 0.3105, 0.2431, 0.8431], ["O", "1a", 0.308, 0.8237, 0.2784], ["O", "1a", 0.3219, 0.1471, 0.1849], ["O", "1a", 0.6854, 0.6574, 0.7069], ["O", "1a", 0.6962, 0.7568, 0.9997], ["O", "1a", 0.7013, 0.9667, 0.7616], ["O", "1a", 0.7008, 0.3077, 0.5795], ["O", "1a", 0.716, 0.5866, 0.3465], ["O", "1a", 0.7687, 0.0105, 0.3266], ["O", "1a", 0.8097, 0.2994, 0.0411]], "relaxed_in": "r²SCAN+U (U = 1 eV on Cr)", "starting_structure": "a calculated one from the Materials Project"}, "values": {"largest_longitudinal_e_C_per_m2": 0.71, "largest_longitudinal_d_pC_per_N": 8.2, "largest_shear_d_pC_per_N": 16.0, "size_of_hydrostatic_d_pC_per_N": 2.7, "largest_longitudinal_g_mV_m_per_N": 84.4, "largest_thickness_coupling_k2_percent": 3.3, "largest_shear_thickness_coupling_k2_percent": 8.0, "largest_clamped_film_e31f_C_per_m2": 0.7, "largest_harvesting_figure_GPa": 5.3, "e_C_per_m2": {"e11": -0.12, "e12": -0.17, "e13": -0.19, "e14": -0.12, "e15": -0.2, "e16": 0.03, "e21": 0.11, "e22": 0.11, "e23": 0.23, "e24": 0.19, "e25": 0.33, "e26": -0.17, "e31": -0.24, "e32": 0.24, "e33": -0.25, "e34": 0.13, "e35": -0.19, "e36": 0.29}, "d_pC_per_N": {"d11": -0.6, "d12": -0.3, "d13": -0.6, "d14": -2.2, "d15": -6.1, "d16": 1.2, "d21": 0.9, "d22": -0.3, "d23": 1.1, "d24": 3.5, "d25": 10.2, "d26": -4.6, "d31": -2.1, "d32": 2.8, "d33": -2.0, "d34": 1.5, "d35": -6.2, "d36": 8.0}}, "ground_state": {"method": "r²SCAN+U", "program": "dft", "energy_above_hull_meV_per_atom": 42, "magnetic_order": "ferromagnetic", "kind_of_order_is_decided_in_this_method": false}, "notes_on_the_results": {"notes": ["Elastic constants, with the atoms free and no field: C₁₁ = 177, C₁₂ = 64.4, C₁₃ = 61.2, C₂₂ = 199, C₂₃ = 84.9, C₃₃ = 200, C₄₄ = 73.3, C₅₅ = 36.5 and C₆₆ = 41.9 GPa, among others.", "The longitudinal e is largest in size along (x, y, z) = (0.63, −0.33, 0.70), at −0.71 C/m². Of that, −0.03 comes from the electrons with the atoms held, and −0.68 from the atoms' shifts.", "A plate's most nearly longitudinal thickness vibration has a coupling k² of up to 3.3%, with the plate's normal along (x, y, z) = (0.73, −0.27, 0.63). Along it, the static permittivity with the cell held is 9.9, and the stiffness against stretching is 154 GPa. A shear thickness vibration's k² is up to 8.0%, with the normal along (x, y, z) = (0.18, −0.67, 0.72). Its motion is along (x, y, z) = (0.99, 0.16, −0.01), with an e of 0.54 C/m² in size and a stiffness at zero field of 35.1 GPa. The static permittivity along that normal is 10.9.", "In a film that its substrate holds in the plane, the transverse coefficient e₃₁,f, which is the charge on its faces for a stretch in the plane, is up to 0.70 C/m² in size, with the film's normal along (x, y, z) = (0.66, −0.43, 0.62). With that normal, e₃₁,f is +0.70 C/m² for a stretch along (x, y, z) = (0.74, 0.53, −0.42), against +0.06 for one across that. Of the +0.70, +0.12 comes from the electrons with the atoms held, and +0.58 from the atoms' shifts, to which the vibration at 64 cm⁻¹ (46% Ca and 46% O, by kinetic energy) gives +0.29. The harvesting figure e₃₁,f²/ε is up to 5.3 GPa, with the normal along (x, y, z) = (0.70, −0.42, 0.58), where the film's relative permittivity is 10.5.", "In size, the largest longitudinal d is 8.2 pC/N, along (x, y, z) = (0.66, −0.34, 0.67). The largest voltage coefficient g of a plate with electrodes on its faces, which is d over the free crystal's permittivity, both along its normal, is 84.4 mV m/N, along (x, y, z) = (0.71, −0.32, 0.63). The largest shear coefficient of any cut is 16.0 pC/N in size, with the field along (x, y, z) = (0.15, −0.68, 0.72), and the shear in a plane that contains the field. The hydrostatic coefficient, which is the polarisation that an equal pressure on all sides gives, is 2.7 pC/N in size.", "For comparison, the crystal was relaxed again and calculated wholly in PBEsol, with a U of 2.8 eV on Cr. Its volume there is 0.5% smaller. Its gap on the k-mesh is then 2.06 eV. That gives a largest longitudinal e of 1.02 C/m² and d of 14.8 pC/N. That relaxation, and any run in PBEsol with phonons or Berry phases, count in this record's times, but not in its values.", "The remaining notes are on the crystal's structure and ground state.", "The magnetic order is undecided, since the lowest states are too close to rank with confidence.", "The gap depends on the order: in r²SCAN+U and on the same k-points, another state, with opposed spins and no net moment, has a gap that is 0.16 eV wider."]}, "run_times": {"this_property": ["r²SCAN+U finite-difference Γ-point phonons with their ground state (24 atoms, 54 k-points, spin-polarised): 57 s on one H100 GPU.", "r²SCAN+U single point with Berry-phase polarisation, 158 runs (24 atoms, spin-polarised): from 47 s to 6.4 min (both of those: 96 k-points) on 4 vCPUs, summing to 4.8 h.", "HSE06 single point (24 atoms, 18 k-points, spin-polarised): 4.7 min on 16 vCPUs (AMD EPYC).", "HSE06 DFPT permittivity and Born charges with their ground state (24 atoms, 18 k-points, further k-points of its own for the field's response, spin-polarised): 3.0 min on 32 vCPUs (AMD EPYC).", "PBEsol+U single point, 5 runs (24 atoms, spin-polarised): from 15 s (24 k-points, light settings) to 3.9 min (144 k-points) on 4 vCPUs, summing to 5.5 min.", "PBEsol+U search for the lowest filling of the orbitals, 2 runs (24 atoms, 8 k-points, spin-polarised, light settings): 11 to 19 s each on 4 vCPUs.", "PBEsol+U relaxation (24 atoms, 36 k-points, spin-polarised, 8 steps): 60 s on 4 vCPUs (AMD EPYC 9R45).", "PBEsol+U single point with band energies, 2 runs (24 atoms, 144 k-points, spin-polarised): 4.3 min (bands at 53 k-points) and 8.0 min (bands at 125 k-points) on 4 vCPUs (Intel Xeon).", "PBEsol+U DFPT Γ-point phonons, permittivity and Born charges with their ground state (24 atoms, 54 k-points, further k-points of its own for the field's response, spin-polarised): 3.3 min on 16 vCPUs (AMD EPYC).", "PBEsol+U single point with Berry-phase polarisation, 13 runs (24 atoms, 80 k-points, spin-polarised): 49 s to 4.2 min each on 4 vCPUs, summing to 20 min.", "Together these used 26 vCPU-hours and 57 s of an H100."]}}